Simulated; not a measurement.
{"formula": "Rb2Pu2ZrSe6", "space_group": "C2/m", "property": "band gap", "method": {"name": "HSE06, without phonons or spin–orbit coupling", "program": "dft", "known_error": "We have no test on such magnets, and in our tests on four magnetic dioxides of actinides HSE06 missed the measured gap by 0.3 eV on average."}, "notes": ["The least direct gap is taken within one spin.", "Spin–orbit coupling, which is left out, splits a partly filled f shell, and may change this gap markedly.", "Coordinates of k are in the reciprocal axes of the conventional cell.", "The remaining notes are on the crystal's structure and ground state.", "A partly filled 5f shell has several states in r²SCAN, and a calculation can end in one that is up to 0.1 eV per atom above the lowest, with another gap and another ranking of the magnetic orders.", "r²SCAN puts the filled 5f levels of plutonium too high and the empty ones too low, so the real gap may be much wider than r²SCAN's.", "r²SCAN+rVV10 can choose the wrong magnetic order, or give one to a crystal that really has none."], "caution": "The crystal's structure or ground state is in some doubt; see the notes after the results.", "structure": {"cell": {"a": 7.24, "b": 12.308, "c": 8.371, "beta": 107.17}, "sites": [["Rb", "4g", 0, 0.1716, 0], ["Pu", "4h", 0, 0.3332, 0.5], ["Zr", "2c", 0, 0, 0.5], ["Se", "4i", 0.2451, 0, 0.3078], ["Se", "8j", 0.2244, 0.1561, 0.694]], "relaxed_in": "r²SCAN+rVV10", "starting_structure": "a calculated one from the Alexandria database"}, "values": {"band_gap_eV": 1.43, "gap_type": "indirect", "valence_top_at": "Γ", "conduction_bottom_at": "zone-boundary point k = (0, 1, 0)", "least_direct_gap_eV": 2.09, "least_direct_gap_at": "Γ", "band_gap_with_spin_orbit_eV": null}, "ground_state": {"method": "r²SCAN+rVV10", "program": "dft", "energy_above_hull_meV_per_atom": 5, "band_gap_eV": 0.48, "band_gap_with_spin_orbit_eV": 0.45, "magnetic_order": "ferromagnetic", "kind_of_order_is_decided_in_this_method": false}, "notes_on_the_results": {"notes": ["Both edges belong to the majority spin.", "HSE06 with spin–orbit coupling isn't set up here for magnets. The change that the coupling makes in r²SCAN+rVV10 would leave a gap of 1.40 eV, but what it does to this partly filled shell there needn't hold in HSE06.", "The remaining notes are on the crystal's structure and ground state.", "The ground state's moments on plutonium are the spins alone, without the orbital moments that spin–orbit coupling brings. The real moments on plutonium, and their order, may be quite different, or they may vanish.", "The magnetic order is undecided, since the lowest states are too close to rank with confidence."]}, "run_times": {"this_property": ["HSE06 single point with band energies, 2 runs (11 atoms, 3×3×3 k-mesh, bands at 6 k-points, spin-polarised): 6.1 to 8.4 min each on 16 vCPUs (Intel Xeon).", "PBEsol+U single point, 2 runs (11 atoms, 8 k-points, spin-polarised): 11 to 30 s each on 4 vCPUs (Intel Xeon).", "PBEsol+U search for the lowest filling of the orbitals (11 atoms, 8 k-points, spin-polarised, light settings): 91 s on 4 vCPUs (Intel Xeon).", "Together these used 4.0 vCPU-hours."]}}